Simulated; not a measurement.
{"formula": "AlSiCN", "space_group": "P3m1", "property": "refractive index and optical absorption", "method": {"name": "r²SCAN by independent particles, moved to HSE06's gap, without excitons, local fields, phonons or spin–orbit coupling", "program": "dft", "known_error": "In our tests on 54 crystals with direct gaps over 1.2 eV, it missed the refractive index measured below the gap by 3% on average, while Abbe numbers were about a quarter too high, and absorption near the edge was often only half the measured."}, "notes": ["The remaining notes are on the crystal's structure and ground state.", "The gap in r²SCAN is typically 20 to 30% too narrow, by our tests."], "values": {"refractive_index_at_long_wavelengths": 2.26, "electronic_permittivity": 5.11, "refractive_index_at_589_nm": 2.31, "refractive_index_at_589_nm_by_polarisation": {"across c": 2.31, "along c": 2.32}, "birefringence_at_long_wavelengths": 0.006, "birefringence_at_589_nm": 0.007, "abbe_number": 34, "onset_of_direct_absorption_at_1_per_μm_eV": 5.69, "onset_above_band_gap_eV": 1.28, "onset_of_direct_absorption_at_10_per_μm_eV": 5.77, "direct_absorption_at_589_nm_per_μm": 0, "efficiency_of_an_ideal_solar_cell_0.5_μm_thick_by_direct_absorption_percent": 0.0}, "structure": {"cell": {"a": 3.091, "c": 5.022}, "sites": [["Al", "1a", 0, 0, 0], ["Si", "1b", "1/3", "2/3", 0.4894], ["C", "1a", 0, 0, 0.6011], ["N", "1b", "1/3", "2/3", 0.1293]], "relaxed_in": "r²SCAN", "starting_structure": "a calculated one from the Materials Project"}, "ground_state": {"method": "r²SCAN", "program": "dft", "energy_above_hull_meV_per_atom": 38, "magnetic_order": "none"}, "notes_on_the_results": {"notes": ["Every transition is moved up by 0.59 eV, which makes the least direct gap 5.37 eV, as in HSE06. The band gap in HSE06 is 4.41 eV, and without phonons nothing is absorbed between the two.", "The transition across r²SCAN's least direct gap, at Γ, is weak: its Kane energy 2|p|²/m is 0.60 eV, as a mean over polarisations (0.91 across c and 0.00 along c). That is summed over the 2 transitions within about 0.03 eV of the lowest. The first transition at that point whose mean Kane energy is 1 eV or more lies 0.42 eV higher.", "Direct absorption that is under 1 per μm, but can still matter in a thick piece, begins at the least direct gap of 5.37 eV.", "The polarisations' onsets lie close together: their spread, from where one reaches 1 per μm to where all do, is 0.01 eV.", "Up to 12 eV, the mean ε₂, smoothed, has peaks of 10 at 8.3 eV and 7.7 at 11.3 eV.", "The onsets share the error of HSE06's gap. In our tests on crystals other than halides to which it gave 4 to 6 eV, HSE06 missed 14 measured band gaps by 0.4 eV on average, nearly always too narrow, and 28 edges of absorption by as much, either way."]}, "run_times": {"this_property": ["HSE06 single point with band energies (4 atoms, 144 k-points, bands at 3 k-points): 6 s on 16 vCPUs (AMD EPYC).", "r²SCAN single point with independent-particle optics, 2 runs (4 atoms, 450 k-points): 4 s (1 k-point for the optics, 8 empty bands) and 11 s (11 empty bands) on 4 vCPUs (AMD EPYC).", "Together these used 2.6 vCPU-minutes."]}}